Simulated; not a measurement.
{"formula": "CaMgAu4Sn2", "space_group": "R-3m", "property": "Bader charges", "method": {"name": "r²SCAN, with Bader's analysis of the density", "program": "our DFT code", "known_error": "In our tests on over 100 crystals, our DFT code's and VASP's mean charges of an element differed by 0.01 e in the median, and by about 0.3 e at most, in perchlorates, where our DFT code's match a calculation with all the electrons."}, "notes": ["Sites are numbered by element in the order of the structure's list, and are given only where an element's atoms differ by 0.05 e or more.", "A Bader charge is not an oxidation state: in a salt it's usually smaller, and in an alloy it also counts how the atoms share the space.", "Our own script averages the atoms' charges, and gives any maximum of the density on a bond between two like atoms of a non-metal or metalloid to those atoms.", "Electrons between the atoms, as in an electride, count as an atom's unless the density has a maximum there.", "The values leave out spin–orbit coupling."], "values": {"mean_charges_e": {"Ca": 1.44, "Mg": 1.64, "Au": -0.99, "Sn": 0.45}, "charges_of_unlike_sites_e": {"Au1": -0.88, "Au2": -1.11}, "mean_basin_volumes_Å3": {"Ca": 13.7, "Mg": 5.7, "Au": 26.4, "Sn": 21.7}}, "structure": {"cell": {"a": 4.747, "c": 25.871}, "sites": [["Ca", "3a", 0, 0, 0], ["Mg", "3b", 0, 0, 0.5], ["Au", "6c", 0, 0, 0.1424], ["Au", "6c", 0, 0, 0.3928], ["Sn", "6c", 0, 0, 0.2527]], "relaxed_in": "r²SCAN", "starting_structure": "a calculated one from the Alexandria database"}, "ground_state": {"method": "r²SCAN", "program": "our DFT code", "energy_above_hull_meV_per_atom": 57, "magnetic_order": "none"}, "run_times": {"this_property": ["Our DFT code, r²SCAN single point with Bader charges (8 atoms, 578 k-points): 24 s on 4 vCPUs (AMD EPYC)."]}}